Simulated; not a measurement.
{"formula": "CsLiRhF6", "space_group": "P312", "property": "orbital make-up of the electronic states", "method": {"name": "r²SCAN, with Löwdin's projections of the states", "program": "our DFT code", "known_error": "In our tests on 61 crystals, our DFT code and VASP agreed within 0.05 eV on a centre and 1 point on a share nine times in ten, but another choice of orbitals often changes a share by 10 to 60% of itself, and typically moves a centre by 0.1 eV, or by 0.3 for an early metal's d and 0.7 for a metal's p."}, "notes": ["Our DFT code projects the states on free atoms' orbitals, made orthogonal by Löwdin's method, and our own script averages over energy, so counts and shares are approximate.", "A shell's centre is the mean energy of the middle 80% of its filled states, over all its element's atoms, and its marks are the means around their 10% and 90% points. Its count includes its share of the bonds, so a formally empty shell has one too.", "What a shell has below the lowest energy that is counted, as in the 2s bands of N, O and F, is left out, so its count can be short.", "Energies are from the valence-band top, and states are counted down to −12 eV, or −17 for Cs 5p. A shell may have gaps between its marks, so its centre is a mean and needn't be a level. Weight in a distant band can pull a mark far out, and the centre too.", "The shares of the highest filled and the lowest empty state are means over any states that are degenerate with them. Those within 0.3 eV can differ, since a flatter band nearby can outweigh that state.", "The rest of the states lies in shells that aren't named, such as most elements' outer s, or in no orbital, as between the atoms. Most metals' empty p shells aren't projected on, so their neighbours' counts and shares take in part of that weight.", "The empty d shell of Cs isn't projected on, so the other atoms' shares take in part of that weight.", "These states are calculated without spin–orbit coupling, which would split Cs 5p.", "The remaining notes are on the crystal's structure and ground state.", "r²SCAN can choose the wrong magnetic order, or give one to a crystal that really has none."], "caution": "The crystal's structure or ground state is in some doubt; see the notes after the results.", "structure": {"cell": {"a": 5.243, "c": 6.625}, "sites": [["Cs", "1a", 0, 0, 0], ["Li", "1d", "1/3", "2/3", 0.5], ["Rh", "1f", "2/3", "1/3", 0.5], ["F", "6l", 0.3777, 0.0184, 0.6633]], "relaxed_in": "r²SCAN", "starting_structure": "a calculated one from the Alexandria database"}, "values": {"filled_shells": {"Cs 5p": {"electrons_per_atom": 6.0, "centre_eV": -5.99, "lower_mark_eV": -6.5, "upper_mark_eV": -4.5}, "Rh 4d": {"electrons_per_atom": 6.6, "centre_eV": -3.26, "lower_mark_eV": -6.4, "upper_mark_eV": -0.1}, "F 2p": {"electrons_per_atom": 5.6, "centre_eV": -3.61, "lower_mark_eV": -5.8, "upper_mark_eV": -2.1}}, "shares_within_0.3_eV_of_the_valence_band_top_percent": {"Rh 4d": 62, "F 2p": 36, "the rest": 2}, "shares_within_0.3_eV_of_the_conduction_band_bottom_percent": {"Rh 4d": 68, "F 2p": 30, "the rest": 2}, "shares_of_the_highest_filled_state_percent": {"Rh 4d": 60, "F 2p": 39, "the rest": 2}, "shares_of_the_lowest_empty_state_percent": {"Rh 4d": 69, "F 2p": 29, "the rest": 2}, "other_spins_edge_below_the_valence_band_top_eV": 0.28, "other_spins_edge_above_the_conduction_band_bottom_eV": 2.2, "top_and_bottom_have_opposite_spins": false}, "ground_state": {"method": "r²SCAN", "program": "our DFT code", "energy_above_hull_meV_per_atom": 31, "magnetic_order": "ferromagnetic", "kind_of_order_is_decided_in_this_method": false}, "notes_on_the_results": {"notes": ["The highest energy at which Cs 5p holds most of the states is −6.06 eV, with no empty range between that and the next filled states.", "The remaining notes are on the crystal's structure and ground state.", "The magnetic order is undecided, since the lowest states are too close to rank with confidence.", "A distortion to a lower symmetry strains the crystal by up to 1.8% and shifts atoms by up to 0.06 Å, which is averaged out in the structure that is given.", "Without a U, the gap in r²SCAN of a compound with moments on an open d shell can be several times too narrow.", "The ground state leaves out spin–orbit coupling, which is strong on Rh, and can change or remove the moments, and with them the order and any gap."]}, "run_times": {"this_property": ["Our DFT code, r²SCAN single point with density of states (9 atoms, 245 k-points, 1,296-point k-mesh for the density of states, spin-polarised): 2.0 min on 16 vCPUs (Intel Xeon)."]}}